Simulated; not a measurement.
{"formula": "Nd3PuN4", "space_group": "P2/c", "property": "magnetic ground state among collinear orders", "method": {"name": "r²SCAN", "program": "our DFT code", "known_error": "On compounds of Ce, Yb and the actinides in our tests, it told rightly whether a magnet has a net moment or is an antiferromagnet in 29 of 41, and gave moments to 30 of 43 that have no magnetic order."}, "notes": ["The moments are spins alone, and a site's is that within a sphere whose radius is about 0.4 of its atom's shortest bond.", "A label such as N1 counts that element's sites, in the structure's order.", "The values with spin–orbit coupling rest on a further run, with no atom moved and the spins started along c. All the others leave it out. That run, and the one without it on the same k-points, are VASP's in r²SCAN, since our DFT code can't add it with our PAW files that hold 4f electrons in the core. VASP's hold them there too. A small change in an actinide's spin doesn't show that the coupling matters little.", "Nd is calculated as trivalent, with its 4f electrons held in the core, so their moment and levels are left out. Its PAW file is pslibrary's, regenerated with an added f projector that was set by agreement with VASP.", "A partly filled 5f shell has several states in r²SCAN, and a calculation can end in one that is up to 0.1 eV per atom above the lowest, with another gap and another ranking of the magnetic orders. In our tests, r²SCAN's volumes for metals with moments on plutonium ran from 6% too small to 10% too large.", "The moments on plutonium are the spins alone, without the orbital moment, which opposes the spin and is usually as large or larger. The real moments on plutonium, and their order, may be quite different, and in many such metals they vanish. With five 5f electrons plutonium's real moment is about 1 μB at most, and with six it is zero, so a larger spin here doesn't mean a larger real moment.", "DFT can miss strong correlation in the 5f bands of plutonium, so the real states at the Fermi level may be quite different.", "The ground state's values with spin–orbit coupling are our DFT code's without it, plus the changes that VASP finds in r²SCAN, since our DFT code can't add it with our PAW files that hold 4f electrons in the core.", "r²SCAN can give a metal moments that are too large, or that the real one lacks, and can choose the wrong order."], "caution": "Some of these results are doubtful; see the notes after them.", "structure": {"cell": {"a": 6.237, "b": 7.211, "c": 6.236, "beta": 109.45}, "sites": [["Nd", "2e", 0, 0.125, 0.25], ["Nd", "2e", 0, 0.6245, 0.25], ["Nd", "2f", 0.5, 0.3752, 0.25], ["Pu", "2f", 0.5, 0.8753, 0.25], ["N", "4g", 0.2542, 0.3667, 0.508], ["N", "4g", 0.2672, 0.1167, 0.9957]], "relaxed_in": "r²SCAN", "starting_structure": "a calculated one from the Alexandria database"}, "values": {"magnetic_order_without_4f_moments": "antiferromagnetic", "kind_of_order_is_decided_in_this_method": true, "net_moment_without_4f_moments_μB_per_formula_unit": 0.0, "site_moments_without_4f_moments_μB": {"Pu": [4.02, -4.02], "N1": [0.05, -0.05], "N2": [0.11, -0.11]}, "with_spin_orbit": {"sizes_of_spin_moments_without_4f_moments_μB": {"Pu": 3.79}}, "without_it_on_the_same_k_points": {"sizes_of_spin_moments_without_4f_moments_μB": {"Pu": 4.07}}, "list_of_orders": [{"order": "the ground state's order (spins opposed in none of the Pu–Pu pairs at 3.60 Å and half at 6.24 Å)", "energy_meV_per_magnetic_atom": -13.9}, {"order": "spins opposed in none of the Pu–Pu pairs at 3.60 Å and 1/4 at 6.24 Å", "energy_meV_per_magnetic_atom": -9.0}, {"order": "spins opposed in none of the Pu–Pu pairs at 3.60 Å and 3/4 at 6.24 Å", "energy_meV_per_magnetic_atom": -1.5}, {"order": "parallel spins", "energy_meV_per_magnetic_atom": 0}, {"order": "spins opposed in all of the Pu–Pu pairs at 3.60 Å and 1/4 at 6.24 Å", "energy_meV_per_magnetic_atom": 52}]}, "ground_state": {"method": "r²SCAN", "program": "our DFT code", "energy_above_hull_meV_per_atom": 2}, "notes_on_the_results": {"notes": ["By their coarse meshes of k-points, the list's energies can be several meV off.", "Spins are parallel out to 3.60 Å, and opposed in half of the Pu–Pu pairs at 6.24 Å and in half at 7.21 Å. The spins form alternating (100) layers, 5.9 Å apart.", "This is the lowest state found from 12 collinear starts. The list's distances and energies, per Pu, are from rougher runs with fewer k-points, on the structure relaxed from parallel spins. With the two compared states relaxed and with the full k-points, this state lies 12.9 meV per Pu below parallel spins. The list leaves out further states, from +28 up.", "Spin–orbit coupling takes the ground state's density of states at the Fermi level from 0.35 to 0.48 per eV per atom."]}}